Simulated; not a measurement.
{"formula": "Mg2SiO4", "space_group": "Fd-3m", "property": "point defect", "of": {"defect": "Al on Mg's site"}, "method": {"name": "HSE06 supercell at one k-point, with the atoms held where r²SCAN left them after a search in PBEsol, and corrected for its size", "program": "VASP 6.6.1, with our DFT code for the band gap and the permittivities, and pydefect 0.10.1 for the correction", "known_error": "Twenty donors' levels were 0.13 eV from measured ones on average, but the eight deeper than 0.1 eV were 0.3 off and the worst 1.2."}, "notes": ["Charges from +1 to −1 were calculated, in a supercell of 84 atoms whose images lie 9.9 Å apart. There, at one mean-value k-point, away from Γ, VASP relaxed ten defect structures with PBEsol, and then, with r²SCAN, the best at each charge that the defect held. A relaxation stops, often at its first step in the second functional, once it is predicted to gain under 4 meV more in the first or 8 meV in the second, and that gain is counted. One that runs out of steps may have up to 50 meV left. The size correction (after Kumagai and Oba) uses a static permittivity of 7.5.", "Only the nearest neighbours are listed, so longer bonds may be left out.", "The remaining notes are on the crystal's structure and ground state.", "A real form can lie above another if it is made at high pressure or temperature. DFT can also misrank two forms, as r²SCAN puts rutile above anatase, and hcp Co above bcc.", "The gap in r²SCAN is typically 20 to 30% too narrow, by our tests."], "caution": "Some of these results are doubtful; see the notes after them.", "structure": {"origin_choice": 2, "cell": {"a": 8.061}, "sites": [["Mg", "16c", 0, 0, 0], ["Si", "8b", 0.375, 0.375, 0.375], ["O", "32e", 0.2558, 0.2558, 0.2558]], "relaxed_in": "r²SCAN", "starting_structure": "a calculated one from the Materials Project"}, "values": {"host_band_gap_eV": 6.98, "stable_charges": [1, 0], "further_charges_may_be_stable": true, "transition_levels": [{"charges": "+1/0", "above_valence_band_eV": null, "below_conduction_band_eV": null}]}, "ground_state": {"method": "r²SCAN", "program": "our DFT code", "energy_above_hull_meV_per_atom": 55, "magnetic_order": "none"}, "notes_on_the_results": {"notes": ["VASP then ran HSE06 on two of the defect's structures and on the perfect cell, with the atoms held. Those are the states that were stable in r²SCAN or might become so, and the hybrid hasn't tested any other charge. The valence-band top is the perfect cell's highest level, moved by r²SCAN's step from its k-point to the true top, and the gap of 7.0 eV is HSE06's by our DFT code.", "As the Fermi level rises through the gap, the defect's charge goes from +1 to 0. (+1/0) isn't settled: at a charge of 0, the study in r²SCAN, with self-interaction taken out, traps its electron, and the hybrid binds it less than that study does, and by under 0.6 eV if at all, on a structure from that study. It isn't known whether the defect can turn negative.", "Counting from the valence-band top, the study from r²SCAN's energies, in the same gap, has (+1/0) at 6.48 eV. That study's energy at a charge of 0 isn't plain r²SCAN's, whose self-interaction tends to spread a carrier. The trapped electron's energy is taken from its orbital, as calculated in the same structure without that carrier.", "At a charge of +1, it has 6 O at 1.95 Å, where Mg had 6 O at 2.06 Å.", "With self-interaction taken out, the study in r²SCAN traps an electron 0.50 eV from the conduction-band bottom, at a charge of 0. Methods can differ by half an eV or more on such a carrier, even on one structure.", "At a charge of −1 the extra electrons spread widely from each of the search's usual starting structures that settled in PBEsol, whose conduction band lies too low. So three distorted starting structures were relaxed again at a k-point where that band lies 0.97 eV higher. The lowest structure that kept those electrons localised was relaxed in r²SCAN at the usual k-point, and kept them there too.", "These further numbers aren't settled. A state at a charge of 0 isn't counted, since a carrier is bound less than in r²SCAN with its self-interaction taken out. If it is counted, then by HSE06's own states, at +1 and 0, (+1/0) lies 0.45 eV inside the conduction band.", "No starting structure put a second electron into the first one's distortion, so a state with two may lie lower than any here, which would deepen its level or add one.", "HSE06 often makes so wide a gap too narrow, by a few tenths of an eV or, in the widest, by over 2 eV, so levels may lie further from one edge or both than is given, and one just inside the true gap may be missed.", "The remaining notes are on the crystal's structure and ground state.", "The crystal lies 55 meV per atom above another structure of this formula, a measured one (COD 9014297) in space group Pnma."]}, "run_times": {"this_property": ["Our DFT code, r²SCAN single point (14 atoms, 4×4×4 k-mesh): 2 s on 4 vCPUs (AMD EPYC 9R45).", "Our DFT code, HSE06 single point with band energies (14 atoms, 4×4×4 k-mesh, bands at 1 k-point): 18 s on 16 vCPUs (AMD EPYC).", "Our DFT code, r²SCAN single point with band energies (14 atoms, 5×5×5 k-mesh, bands at 4 k-points): 6 s on 4 vCPUs (AMD EPYC).", "Our DFT code, r²SCAN DFPT Γ-point phonons, permittivity and Born charges with their ground state (14 atoms, 4×4×4 k-mesh, further k-points of its own for the field's response): 22 s on 4 vCPUs (AMD EPYC 9R45).", "pydefect, finite-size charge corrections, 18 runs: 2 to 3 s each on 4 vCPUs (AMD EPYC), summing to 42 s.", "Its runs, timed or not, include those on the perfect crystal, and the semilocal search for the defect's structures."]}}